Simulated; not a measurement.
{"formula": "GdAl3C3", "space_group": "P6_3/mmc", "property": "plasma frequency and Fermi velocity", "method": {"name": "r²SCAN", "program": "The DFT code and BoltzTraP2 26.3.1", "known_error": "In our tests on 28 metals, its plasma frequencies missed the measured ones by 13% in the median and were mostly too high, most of all in the magnets Fe and FeSn, at 1.7 and 2.6 times the measured."}, "notes": ["BoltzTraP2 interpolated the bands from 300 irreducible k-points. The sums over the Fermi surface are at 300 K, without spin–orbit coupling. The plasma frequency is Drude's, unscreened. All electrons are taken to have one mean free path λ, which isn't calculated. Correlations that make electrons heavier are left out.", "These are the figures of the magnetic order that is given, and can change much with that order.", "The remaining notes are on the crystal's structure and ground state.", "r²SCAN can choose the wrong magnetic order in a metal."], "caution": "Some of these results are doubtful; see the notes after them.", "values": {"plasma_frequency_eV": 0.84, "rms_fermi_velocity_1e5_m_per_s": 3.98, "resistivity_times_mean_free_path_1e-16_ohm_m2": 292, "lowest_plasma_frequency_eV": 0.81, "highest_plasma_frequency_eV": 0.89, "resistivity_times_mean_free_path_along_best_axis_1e-16_ohm_m2": 266, "resistivity_times_mean_free_path_along_worst_axis_1e-16_ohm_m2": 307, "spin_polarisation_of_current_percent": 100}, "structure": {"cell": {"a": 3.433, "c": 17.386}, "sites": [["Gd", "2a", 0, 0, 0], ["Al", "2c", "1/3", "2/3", 0.25], ["Al", "4f", "1/3", "2/3", 0.635], ["C", "2d", "1/3", "2/3", 0.75], ["C", "4f", "1/3", "2/3", 0.0949]], "relaxed_in": "r²SCAN", "starting_structure": "a calculated one from the Materials Project"}, "ground_state": {"method": "r²SCAN", "program": "dft", "energy_above_hull_meV_per_atom": 0, "magnetic_order": "ferromagnetic", "kind_of_order_is_decided_in_this_method": false}, "notes_on_the_results": {"notes": ["The plasma frequency is 0.81 eV in the ab plane and 0.89 along c, with a root mean square of 0.84.", "The resistivity times λ is 307 × 10⁻¹⁶ Ω m² in the ab plane and 266 along c, with a harmonic mean of 292.", "The mean plasma frequency is 0.84 eV for the majority spin and 0.00 eV for the minority spin, which add in squares. In these sums the two spins have 0.02 and 0.00 states per eV and atom. With one relaxation time, the current's spin polarisation is 100%, in favour of the majority spin.", "In this method it has few carriers, whose number rests on a slight overlap of the bands, so these figures are only rough.", "The remaining notes are on the crystal's structure and ground state.", "The magnetic order is undecided, since the lowest states are too close to rank with confidence."]}, "run_times": {"this_property": ["r²SCAN single point with band energies, 5 runs (14 atoms, 784 k-points, spin-polarised): from 11 s (bands at 48 k-points) to 29 s (bands at 300 k-points) on 16 vCPUs, summing to 1.8 min.", "BoltzTraP2, band interpolation and Boltzmann transport, 3 runs (14 atoms, 11 bands): from 4 s (48 irreducible k-points) to 5 s (120 irreducible k-points) on 4 vCPUs (AMD EPYC), summing to 13 s.", "Together these used 29 vCPU-minutes."]}}